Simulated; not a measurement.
{"series": "The resistance of grain boundaries in Pt (fcc): symmetric tilt about [001]", "what_changes": "the tilt angle, which is 0° on (100). A member keeps its usual name, which may be another description of the same boundary.", "about": "These values are gathered from the members' own records, and the series may have further members that aren't given here. A pair of members is compared in the methods that have both. The methods disagree on it if two put it in opposite orders, each by more than any stated margin, and it's otherwise too close to tell if one is within that margin. Signs are counted likewise. A percentage is null where the mean size is within the margin. Agreement between methods doesn't show that they're right.", "quantities": [{"quantity": "the specific resistance at 300 K, in fΩ m²", "methods_and_checks": ["The resistance leaves out the perfect crystals' ballistic one. This method missed its lab check. As a share of what measured polycrystals show for each boundary crossed, which is itself uncertain by up to twofold, the median resistance of clean coincidence boundaries was about 90% in Al, 20% in Cu and 20% in Ni. Against less certain measurements it was about 50% in Au and 80% in Mo. Aluminium's coherent twin resisted 9 times as much as in its one measurement, in each of two programs. Earlier studies by this method missed too, as real boundaries in bulk metals resisted more than the calculated ones."], "members": [{"member": "Σ37 (610)[001] symmetric tilt boundary, at 18.9°"}, {"member": "Σ13 (510)[001] symmetric tilt boundary, at 22.6°"}, {"member": "Σ17 (410)[001] symmetric tilt boundary, at 28.1°"}, {"member": "Σ5 (310)[001] symmetric tilt boundary, at 36.9°"}, {"member": "Σ29 (520)[001] symmetric tilt boundary, at 43.6°"}, {"member": "Σ5 (210)[001] symmetric tilt boundary, at 53.1°"}, {"member": "Σ17 (530)[001] symmetric tilt boundary, at 61.9°"}, {"member": "Σ13 (320)[001] symmetric tilt boundary, at 67.4°"}, {"member": "Σ25 (430)[001] symmetric tilt boundary, at 73.7°"}, {"member": "Σ41 (540)[001] symmetric tilt boundary, at 77.3°"}]}]}